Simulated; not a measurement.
{"formula": "K2(OH)Br", "space_group": "P2_1/m", "property": "surface energy and band edges", "of": {"face": "(0 1 2)", "termination": "KHBr, with O at 0.22 Å beneath it as cut"}, "method": {"name": "r²SCAN on a slab, with HSE06 for the band edges that are marked so", "program": "dft", "known_error": "In our tests on ten faces, ionisation energies were on average 0.4 eV off in HSE06 and 0.8 in r²SCAN, and up to 1.1 and 1.7 too low (MgO), and seven faces' affinities 0.3 and 0.4 eV off on average, and up to 0.9 and 1.2; the surface energy is untested."}, "notes": ["The band edges are the crystal's own, and leave out the face's states in the gap.", "The slab is bare and stoichiometric. A learned potential (PET-OMat) chose its cut and starting positions, from which r²SCAN relaxed it, with its middle held. A reconstruction may have been missed.", "The remaining notes are on the crystal's structure and ground state.", "The gap in r²SCAN is typically 20 to 30% too narrow, by our tests."], "values": {"surface_energy_J_per_m2": 0.19, "ionisation_energy_eV": 5.37, "electron_affinity_eV": 1.08, "ionisation_energy_hse06_eV": 6.12, "electron_affinity_hse06_eV": 0.95, "gap_at_face_eV": 4.17, "filled_surface_states_above_valence_top_eV": 0.12, "tensile_surface_stress_averaged_over_directions_N_per_m": 0.2, "outer_atoms_move_out_from_slab_middle_A": {"Br": 0.03, "H": 0.01, "K": -0.08}}, "structure": {"cell": {"a": 6.71, "b": 4.248, "c": 8.47, "beta": 108.15}, "sites": [["K", "2e", 0.205, 0.25, 0.3818], ["K", "2e", 0.2098, 0.25, 0.966], ["O", "2e", 0.8135, 0.25, 0.8281], ["H", "2e", 0.6622, 0.25, 0.7887], ["Br", "2e", 0.6784, 0.25, 0.3]], "relaxed_in": "r²SCAN", "starting_structure": "a calculated one from the Materials Project", "slab": {"atoms": 60, "thickness_A": 17.5, "surface_cell": {"a": 6.71, "b": 12.0, "gamma": 102.7}}}, "ground_state": {"method": "r²SCAN", "program": "dft", "energy_above_hull_meV_per_atom": 3, "magnetic_order": "none"}, "notes_on_the_results": {"notes": ["The cut breaks 7.6 K–Br (3.33 to 3.51 Å) and 5.1 K–O (2.75 to 2.78 Å) bonds per nm², besides 2.5 H–Br (3.04 Å) contacts, for the two new faces together.", "Another cut of this face gives 0.27 J/m²."]}, "run_times": {"this_property": ["The learned potential PET-OMat, first guess at the structure, which DFT may not use (10 atoms): 7 s on 4 vCPUs (AMD EPYC).", "The learned potential PET-OMat, screening and relaxations of candidate slabs, 3 runs (at most 128 atoms): from 96 s (1 face) to 7.0 min (14 faces) on 16 vCPUs (AMD EPYC), summing to 10 min.", "r²SCAN relaxation in a fixed cell, 10 runs (cell with vacuum): from 8 s (20 atoms, 8 k-points, 4 steps) to 37 s (60 atoms, 6 k-points, 5 steps) on 16 vCPUs (AMD EPYC), summing to 3.0 min.", "r²SCAN single point, 9 runs: from 7 s (10 atoms, 45 k-points) to 18 s (20 atoms, 15 k-points, cell with vacuum) on 4 vCPUs (AMD EPYC), summing to 1.9 min.", "r²SCAN single point, 9 runs (cell with vacuum): from 7 s (30 atoms, 15 k-points) to 21 s (60 atoms, 6 k-points) on 16 vCPUs (AMD EPYC), summing to 2.0 min.", "r²SCAN single point with band energies, 5 runs (cell with vacuum): from 18 s (30 atoms, 15 k-points, bands at 26 k-points) to 44 s (60 atoms, 6 k-points, bands at 17 k-points) on 16 vCPUs (AMD EPYC), summing to 2.4 min.", "r²SCAN single point with band energies, 2 runs (10 atoms, bands at 1 k-point): 6 s (30 k-points) and 7 s (45 k-points) on 4 vCPUs (AMD EPYC).", "HSE06 single point with band energies (10 atoms, 30 k-points, bands at 3 k-points): 10 s on 16 vCPUs (AMD EPYC).", "HSE06 single point, 5 runs (cell with vacuum): from 18 s (20 atoms, 6 k-points) to 56 s (40 atoms, 4 k-points) on 16 vCPUs (AMD EPYC), summing to 2.7 min.", "Together these used 5.7 vCPU-hours.", "These runs were for 5 cuts of its faces together."]}}